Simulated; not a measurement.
{"formula": "K2HgPt(CN)6·2H2O", "space_group": "P2_1/c", "property": "Bader charges", "method": {"name": "r²SCAN+rVV10, with Bader's analysis of the density", "program": "our DFT code", "known_error": "In our tests on over 100 crystals, our DFT code's and VASP's mean charges of an element differed by 0.01 e in the median, and by about 0.3 e at most, in perchlorates, where our DFT code's match a calculation with all the electrons."}, "notes": ["Sites are numbered by element in the order of the structure's list, and are given only where an element's atoms differ by 0.05 e or more.", "A Bader charge is not an oxidation state: in a salt it's usually smaller, and in an alloy it also counts how the atoms share the space.", "Our own script averages the atoms' charges, and gives any maximum of the density on a bond between two like atoms of a non-metal or metalloid to those atoms.", "The values leave out spin–orbit coupling.", "The remaining notes are on the crystal's structure and ground state.", "In our tests on compounds of Rh, Ir, Pd, Pt or Au with oxygen or a halogen, the gap in r²SCAN+rVV10 was typically 30 to 50% narrower than HSE06's, which may itself be too wide.", "With spin–orbit coupling a gap in r²SCAN+rVV10 is usually too narrow, so it needn't be nearer the real one than the gap without."], "values": {"mean_charges_e": {"K": 0.89, "Hg": 0.86, "Pt": 0.61, "C": 0.88, "O": -1.23, "N": -1.41, "H": 0.6}, "charges_of_unlike_sites_e": {"N1": -1.43, "N2": -1.45, "N3": -1.36}, "mean_basin_volumes_Å3": {"K": 20.4, "Hg": 23.2, "Pt": 20.4, "C": 11.7, "O": 19.9, "N": 22.2, "H": 2.3}}, "structure": {"cell": {"a": 9.928, "b": 6.704, "c": 11.064, "beta": 112.95}, "sites": [["K", "4e", 0.4387, 0.2373, 0.3645], ["Hg", "2a", 0, 0, 0], ["Pt", "2c", 0, 0, 0.5], ["C", "4e", 0.0608, 0.0487, 0.3521], ["C", "4e", 0.2076, 0.5321, 0.118], ["C", "4e", 0.213, 0.029, 0.0252], ["O", "4e", 0.3809, 0.6522, 0.8858], ["N", "4e", 0.1025, 0.0788, 0.269], ["N", "4e", 0.3296, 0.5543, 0.1869], ["N", "4e", 0.3349, 0.0508, 0.0434], ["H", "4e", 0.2776, 0.6218, 0.8553], ["H", "4e", 0.3843, 0.7614, 0.8292]], "relaxed_in": "r²SCAN+rVV10", "starting_structure": "a measured one from the Crystallography Open Database"}, "ground_state": {"method": "r²SCAN+rVV10", "program": "our DFT code", "energy_above_hull_meV_per_atom": 251, "magnetic_order": "none"}, "run_times": {"this_property": ["Our DFT code, r²SCAN+rVV10 single point with Bader charges (44 atoms, 60 k-points): 36 s on 16 vCPUs (AMD EPYC)."]}}